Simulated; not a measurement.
{"material": "amorphous In₈₈Ga₆Si₆ oxide", "nominal_atomic_percent": {"Ga": 2.37, "In": 34.78, "O": 60.47, "Si": 2.37}, "how_its_cells_were_made": "The learned potential PET-MAD-S 1.6 cooled 6 melts of about 100 atoms (starting temperature 3100 to 3500 K) at 68 to 220 K/ps, with its pressure corrected to DFT's, to 45% of their starting temperature, and then to 300 K in a few ps. VASP, in r²SCAN+rVV10 without spin, then relaxed each glass's atoms and volume at 0 K. Springs kept the hot anions from pairing. So fast a quench leaves more disorder than a real glass has, and the composition may really crystallise or unmix.", "cell": "Number 3 of 6. One cell's values scatter about the glass's.", "atoms_in_the_cell": {"Ga": 2, "In": 36, "O": 61, "Si": 2}, "structure": {"method": "A learned potential's quench, last relaxed in r²SCAN+rVV10 by our DFT code.", "cubic_cell_side_angstrom": 10.949, "positions_angstrom": {"Ga": [[8.53, 5.74, 0.29], [2.29, 3.14, 2.76]], "In": [[10.13, 9.41, 4.25], [4.82, 3.87, 8.13], [3.01, 6.34, 7.32], [9.23, 8.53, 9.35], [4.67, 9.43, 7.32], [7.32, 4.04, 2.91], [1.87, 9.05, 9.74], [4.15, 1.31, 5.93], [5.01, 4.22, 0.89], [4.33, 4.26, 4.88], [10.48, 6.61, 7.1], [9.72, 0.63, 6.78], [7.94, 3.72, 6.44], [9.76, 5.67, 3.92], [10.56, 3.79, 8.63], [2.62, 9.86, 3.8], [7.45, 3.27, 9.91], [7.61, 8.16, 2.17], [6.5, 6.63, 8.81], [7.76, 8.02, 6.07], [9.88, 0.67, 9.78], [5.79, 9.56, 10.92], [0.1, 7.89, 1.29], [1.44, 3.87, 5.68], [8.0, 0.99, 1.55], [3.6, 7.58, 1.09], [1.35, 9.54, 6.69], [10.53, 3.23, 1.18], [7.28, 0.32, 4.69], [6.96, 0.56, 8.41], [10.24, 1.82, 3.99], [5.24, 7.04, 3.73], [1.97, 6.68, 4.12], [4.05, 1.29, 9.98], [1.06, 0.29, 1.07], [2.24, 5.03, 10.48]], "O": [[5.69, 7.6, 1.67], [10.83, 3.81, 4.31], [0.66, 0.12, 8.01], [4.02, 2.61, 2.16], [6.34, 1.44, 3.08], [6.73, 3.14, 1.04], [1.26, 9.6, 2.23], [7.85, 1.16, 10.39], [9.65, 7.09, 10.83], [0.68, 2.47, 7.02], [8.58, 9.94, 5.73], [3.57, 5.57, 1.0], [1.14, 5.27, 8.78], [5.95, 0.15, 6.39], [0.41, 6.4, 2.78], [2.3, 0.15, 10.39], [7.94, 4.87, 4.71], [6.86, 5.37, 10.56], [9.55, 8.51, 2.53], [1.69, 7.33, 0.05], [8.54, 1.89, 5.51], [6.93, 4.52, 8.08], [4.01, 6.43, 5.31], [1.29, 6.04, 6.05], [8.98, 2.83, 2.49], [1.47, 3.86, 1.12], [9.79, 4.66, 6.96], [2.83, 8.45, 7.86], [0.14, 0.15, 5.24], [3.24, 10.3, 5.91], [8.96, 0.22, 3.34], [9.63, 7.35, 5.23], [4.14, 0.21, 3.42], [10.17, 1.21, 0.78], [3.05, 1.49, 7.98], [7.16, 8.32, 9.93], [5.95, 7.87, 7.09], [1.19, 8.64, 4.83], [3.23, 4.27, 6.84], [1.06, 1.73, 2.67], [3.91, 8.83, 10.52], [9.41, 4.14, 10.54], [3.82, 3.45, 10.14], [10.8, 9.69, 10.53], [0.14, 8.38, 8.04], [8.78, 10.44, 8.37], [4.46, 5.91, 8.77], [5.23, 10.54, 9.03], [7.23, 10.02, 1.36], [2.53, 4.68, 3.77], [8.52, 7.14, 7.87], [3.37, 7.97, 3.14], [8.38, 5.81, 2.14], [5.81, 2.21, 8.97], [5.57, 3.01, 6.04], [5.44, 4.94, 3.17], [0.71, 2.19, 9.53], [4.96, 0.59, 0.84], [2.9, 2.46, 4.78], [6.84, 8.25, 4.19], [8.99, 2.2, 8.25]], "Si": [[1.44, 1.57, 8.17], [4.85, 1.19, 2.35]]}}, "density": {"method": "The volume that VASP's r²SCAN+rVV10 gave after the learned potential's quench.", "known_error": "It was 4% from the measured density (root mean square) in 45 oxide glasses and dense films.", "g_per_cm3": 6.71}, "thermal_conductivity": {"method": "Calculated by the harmonic theory of Allen and Feldman, in r²SCAN+rVV10 without spin, by our plane-wave PAW DFT code. That relaxed the cell's atoms again at its volume, to 0.003 eV/Å, and found its force constants by perturbation theory, at 500 eV and Γ. They were interpolated to 4×4×4 wavevectors, with the long-ranged forces of the Born charges. A mode's diffusivity sums its couplings to the others by the heat flux, and we gave that sum's delta function a Gaussian's standard deviation of 1 meV, which is four spacings of the lower half of the modes. The modes have Bose–Einstein statistics, and the structure is frozen at every temperature. Anharmonicity, the long free paths of sound waves, any electrons' heat and a film's interfaces are left out.", "known_error": "It usually reads low, and it failed its check on films. For about 55 bulk oxide glasses at room temperature, it gave a median 0.8 of the measured value, and 0.65 to 1.1 for eight in ten. About a quarter of those were measured as diffusivities, which we multiplied by our own heat capacities. For 19 oxide and nitride films the median was 0.8 too, but that range was 0.5 to 1.6, and it predicted the changes between one laboratory's films no better than assuming none. In–Zn and In–Ga–Zn oxides read 0.45 to 0.75, and no oxide of Hf or Zr could be checked. Other temperatures are nearly unchecked, and the cold values can be much lower still, as Si₃N₄'s was at 100 K.", "cautions": ["Some of these results are doubtful; see the notes after them."], "at_300_k_w_per_m_k": 0.796, "along_x_y_and_z_at_300_k_w_per_m_k": [0.834, 0.77, 0.783], "by_temperature_w_per_m_k": {"100 K": 0.458, "150 K": 0.596, "200 K": 0.69, "250 K": 0.753, "300 K": 0.796, "400 K": 0.847, "500 K": 0.874, "600 K": 0.89}, "notes_on_the_results": {"cautions": ["In this cell, some interpolated modes away from Γ are imaginary, and are left out."]}}, "dielectric_response": {"method": "Perturbation theory in r²SCAN+rVV10 by our DFT code, on a shifted 2×2×2 mesh, with the ions' part from the harmonic modes at Γ. One soft mode can dominate that part in a cell.", "known_error": "These weren't themselves checked against measurements. In 356 oxide cells both constants were a median 2% above those of a method in VASP, whose static constant erred by about 25% against measured oxides. That one was 1.6 to 1.8 times too high for five of nine films with much La or Zr, and only 0.4 to 0.6 of the four highest measured constants, those of Nb₂O₅, SrTa₂O₆, LaLuO₃ and a bismuth borate.", "electronic_dielectric_constant": 4.46, "static_dielectric_constant": 20.0, "mean_born_charges_e": {"Ga": 3.03, "In": 3.27, "O": -2.14, "Si": 3.33}}, "notes_on_the_results": {"remarks": ["1 of the 6 melts showed Bragg peaks at first, and ended amorphous only when cooled again, faster."]}, "run_times": ["r²SCAN+rVV10 relaxation, perturbation theory with a field and Allen–Feldman sums in our DFT code (101 atoms): 796 s on 16 vCPUs (AMD EPYC)."]}